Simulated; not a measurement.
{"formula": "SrMg11Ag", "space_group": "C2/m", "property": "surface energy and work function", "of": {"face": "(0 0 1)", "terminations": ["SrMg2, with 2 Mg at 1.64 Å beneath it as cut", "2 Mg, with 2 Mg at 0.99 Å and MgAg at 2.02 Å beneath it as cut"]}, "method": {"name": "r²SCAN on a slab", "program": "dft", "known_error": "In our r²SCAN tests, work functions were 0.2 eV too low on average and up to 0.7 (37 faces of 16 crystals), and five elements' mean surface energies within 21% of measurement; compounds' are untested."}, "notes": ["The surface stress is rough: in our test on one face of a metal, it went from 0.8 to 1.9 N/m with the mesh and the thickness.", "The cut breaks 23.6 Mg–Mg (3.02 to 3.28 Å), 16.5 Sr–Mg (3.65 to 3.91 Å) and 2.4 Sr–Ag (3.97 Å) bonds per nm², for the two new faces together.", "The slab's two sides differ, so its energy and stress are their means, and any pair of numbers is in the order of the terminations.", "The slab is bare and stoichiometric. A learned potential (PET-OMat) chose its cut and starting positions, from which r²SCAN relaxed it, with its middle held. A reconstruction may have been missed, and no other thickness was tried."], "structure": {"cell": {"a": 5.783, "b": 14.665, "c": 7.82, "beta": 110.49}, "sites": [["Sr", "2a", 0, 0, 0], ["Mg", "2c", 0, 0, 0.5], ["Mg", "4e", 0.25, 0.25, 0], ["Mg", "8j", 0.1015, 0.3932, 0.2237], ["Mg", "8j", 0.1795, 0.1745, 0.3587], ["Ag", "2d", 0, 0.5, 0.5]], "relaxed_in": "r²SCAN", "starting_structure": "a calculated one from the Alexandria database", "slab": {"atoms": 26, "thickness_A": 14.7, "surface_cell": {"a": 5.78, "b": 7.88, "gamma": 111.5}}}, "values": {"mean_surface_energy_J_per_m2": 0.78, "work_function_eV": [3.15, 3.57], "mean_tensile_surface_stress_averaged_over_directions_N_per_m": 0.6, "outer_atoms_move_out_from_slab_middle_A": [{"Sr": -0.07, "Mg": 0.04}, {"Mg": -0.15}]}, "ground_state": {"method": "r²SCAN", "program": "dft", "energy_above_hull_meV_per_atom": 9, "magnetic_order": "none"}, "notes_on_the_results": {"notes": ["Another cut of this face gives 0.85 J/m²."]}, "run_times": {"this_property": ["The learned potential PET-OMat, first guess at the structure, which DFT may not use (13 atoms): 9 s on 4 vCPUs (AMD EPYC).", "The learned potential PET-OMat, screening and relaxations of candidate slabs, 3 runs (at most 112 atoms): from 60 s (1 face) to 4.7 min (13 faces) on 16 vCPUs (AMD EPYC), summing to 6.8 min.", "r²SCAN relaxation in a fixed cell, 7 runs (cell with vacuum): from 65 s (26 atoms, 49 k-points, 4 steps) to 3.4 min (52 atoms, 21 k-points, 5 steps) on 16 vCPUs (Intel Xeon), summing to 15 min.", "r²SCAN single point, 13 runs: from 61 s (13 atoms, 637 k-points) to 4.4 min (52 atoms, 35 k-points, cell with vacuum) on 16 vCPUs, summing to 25 min.", "Together these used 13 vCPU-hours.", "These runs were for 7 cuts of its faces together."]}}